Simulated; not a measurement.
{"formula": "MgPtZn2", "space_group": "I4/mmm", "property": "phonon-limited electrical resistivity", "method": {"name": "Harmonic phonons and their coupling to the electrons by linear response in r²SCAN, without spin–orbit coupling, and then the Boltzmann equation, whose result our own script scales to the converged plasma energy", "program": "dft", "known_error": "In our tests it gave 0.35 to 1.6 times the measured resistivities of 37 compounds, and typically 0.85 times."}, "notes": ["Mg and Zn are ordered here on sites with like surroundings, over which a real sample may mix them at random. The resistivity is the ordered model's. Scattering by disorder is left out, and can far outweigh the phonons', so the disordered alloy's may be many times higher.", "The mesh of phonons stands for a supercell 12 Å wide. The electrons' smearing of 0.4 eV, with which the phonons were calculated, can hide a weak charge-density wave. For the sums over the Fermi surface, the phonons and their coupling were interpolated onto a much denser mesh.", "The resistivity that is given without an axis is the inverse of the conductivity's mean over directions, the mean free path is a mean too, and the plasma energy a root mean square.", "Spin–orbit coupling is left out, which may matter with Pt.", "In our tests on 20 superconductors, λ in r²SCAN was typically 1.5 times the value inferred from experiment."], "caution": "Some of these results are doubtful; see the notes after them.", "structure": {"cell": {"a": 3.836, "c": 7.979}, "sites": [["Mg", "2a", 0, 0, 0], ["Pt", "2b", 0, 0, 0.5], ["Zn", "4d", 0, 0.5, 0.25]], "relaxed_in": "r²SCAN", "starting_structure": "a calculated one from the Open Quantum Materials Database"}, "values": {"resistivity_300K_microohm_cm": 7.8, "resistivity_by_axis_300K_microohm_cm": {"a": 6.6, "c": 12}, "resistivity_rise_300K_percent_per_K": 0.35, "resistivity_77K_microohm_cm": 1.6, "resistivity_of_8nm_wire_along_best_of_three_axes_300K_microohm_cm": 19, "current_weighted_mean_free_path_300K_nm": 17, "drude_lifetime_300K_fs": 14, "electronic_thermal_conductivity_by_wiedemann_franz_300K_W_per_m_K": 94, "plasma_energy_eV": 6.7, "plasma_energy_by_axis_eV": {"a": 7.3, "c": 5.4}, "root_mean_square_fermi_speed_1e6_m_per_s": 1.09, "states_of_both_spins_at_fermi_level_per_eV_per_atom": 0.21, "electron_phonon_coupling_lambda": 0.3, "transport_electron_phonon_coupling": 0.32, "phonon_energy_below_which_half_of_the_transport_coupling_lies_meV": 9.9, "phonon_energy_below_which_half_of_the_resistivity_at_77K_lies_meV": 9.4}, "ground_state": {"method": "r²SCAN", "program": "dft", "energy_above_hull_meV_per_atom": 4, "magnetic_order": "none"}, "notes_on_the_results": {"notes": ["In μΩ cm, the resistivity is 1207 times the transport coupling, λ_tr, over the square of the plasma energy in eV, times 0.98 for how fully 300 K excites the phonons, and times 0.92 for the rest: the current favours the states that scatter least, and the bands change within kT of the Fermi level. The rise with temperature and the value at 77 K are by Ziman's formula, which at 77 K lay 10 to 80% above the full Boltzmann equation in our tests.", "The wire is a square one along a, the best of three directions at right angles, whose walls scatter every electron diffusely. Wires in other directions may differ: in our two tests on cubic metals, they gave up to 7% more in NiAl, and about twice as much in ReO₃.", "The mean free path isn't scaled to the converged plasma energy, and its convergence with the mesh for the Fermi surface wasn't checked. With an eighth of the points on the mesh for the Fermi surface, the resistivity comes out within 1%, and the wire's differs by under 1%. The full mesh's density of states is within 3% of the converged one. The phonons' own mesh wasn't refined. The phonons were calculated directly at none of the wavevectors that would double the primitive cell, so an instability there could be missed.", "The remaining notes are on the crystal's structure and ground state.", "Learned potentials relaxed some other structures of this formula and put them higher, and DFT didn't calculate them, so one may still be lower."]}, "run_times": {"this_property": ["r²SCAN single point (4 atoms, 147 k-points): 5 s on 4 vCPUs (Intel Xeon).", "r²SCAN relaxation (4 atoms, 600 k-points, 4 steps): 9 s on 4 vCPUs (Intel Xeon).", "r²SCAN relaxation (4 atoms, 3,456 k-points, 4 steps): 9 s on 16 vCPUs (Intel Xeon).", "r²SCAN DFPT electron–phonon coupling with its ground state, Boltzmann resistivity and Eliashberg equations (4 atoms, 9×9×9 k-mesh, 3×3×3 q-mesh, 22×22×22 fine k- and q-mesh): 20 min on 16 vCPUs (Intel Xeon).", "Together these used 5.4 vCPU-hours."]}}